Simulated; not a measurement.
{"formula": "C2H4O6P2Sn2", "space_group": "P2_1/c", "property": "refractive index and optical absorption", "method": {"name": "r²SCAN+rVV10 by independent particles, moved to HSE06's gap, without excitons, local fields, phonons or spin–orbit coupling", "program": "dft", "known_error": "In our tests on 54 crystals with direct gaps over 1.2 eV, it missed the refractive index measured below the gap by 3% on average, while Abbe numbers were about a quarter too high, and absorption near the edge was often only half the measured."}, "notes": ["Coordinates of k are in the reciprocal axes of the conventional cell.", "The remaining notes are on the crystal's structure and ground state.", "The gap in r²SCAN+rVV10 is typically 20 to 30% too narrow, by our tests."], "values": {"refractive_index_at_long_wavelengths": 1.84, "electronic_permittivity": 3.39, "refractive_index_at_589_nm": 1.88, "refractive_index_at_589_nm_by_polarisation": {"at 28° from c": 1.86, "along b": 1.89, "at 38° from a": 1.89}, "birefringence_at_long_wavelengths": 0.027, "birefringence_at_589_nm": 0.032, "abbe_number": 31, "onset_of_direct_absorption_at_1_per_μm_eV": 5.16, "onset_above_band_gap_eV": 0.42, "onset_of_direct_absorption_at_10_per_μm_eV": 5.34, "direct_absorption_at_589_nm_per_μm": 0, "efficiency_of_an_ideal_solar_cell_0.5_μm_thick_by_direct_absorption_percent": 0.0}, "structure": {"cell": {"a": 4.614, "b": 13.357, "c": 6.411, "beta": 99.71}, "sites": [["Sn", "4e", 0.1124, 0.1537, 0.0206], ["H", "4e", 0.1988, 0.5126, 0.8564], ["H", "4e", 0.4719, 0.0725, 0.683], ["C", "4e", 0.4104, 0.5415, 0.9372], ["P", "4e", 0.3242, 0.6435, 0.1], ["O", "4e", 0.1157, 0.7114, 0.9512], ["O", "4e", 0.1873, 0.5972, 0.2789], ["O", "4e", 0.3898, 0.2005, 0.3096]], "relaxed_in": "r²SCAN+rVV10", "starting_structure": "a measured one from the Crystallography Open Database"}, "ground_state": {"method": "r²SCAN+rVV10", "program": "dft", "energy_above_hull_meV_per_atom": 9, "magnetic_order": "none"}, "notes_on_the_results": {"notes": ["Every transition is moved up by 0.75 eV, which makes the least direct gap 4.75 eV, as in HSE06. That is also its band gap, to within 0.02 eV.", "The transition across r²SCAN+rVV10's least direct gap, at the zone-boundary point k = (0.5, 0, 0), is forbidden or nearly so: its Kane energy 2|p|²/m is under 0.01 eV. The first transition at that point whose mean Kane energy is 1 eV or more lies 0.72 eV higher.", "Direct absorption that is under 1 per μm, but can still matter in a thick piece, begins at the least direct gap of 4.75 eV.", "Some polarisation reaches 1 per μm at 5.09 eV, and at 5.23 eV all of them do, a spread of 0.14 eV. The first polarisation lies along b and the last at 38° from a, 90° apart.", "Up to 12 eV, the mean ε₂, smoothed, has peaks of 3.9 at 5.8 eV, 3.6 at 6.4 eV, 3.6 at 7.2 eV and 2.5 at 9.2 eV.", "The onsets share the error of HSE06's gap. In our tests on crystals other than halides to which it gave 4 to 6 eV, HSE06 missed 14 measured band gaps by 0.4 eV on average, nearly always too narrow, and 28 edges of absorption by as much, either way."]}, "run_times": {"this_property": ["HSE06 single point with band energies (32 atoms, 12 k-points, bands at 10 k-points): 32 s on 16 vCPUs (AMD EPYC).", "r²SCAN+rVV10 single point with independent-particle optics, 2 runs (32 atoms, 48 k-points): 20 s (1 k-point for the optics, 53 empty bands) and 2.9 min (88 empty bands) on 16 vCPUs (AMD EPYC).", "Together these used 60 vCPU-minutes."]}}